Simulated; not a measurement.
{"formula": "CaMnGe2O7", "space_group": "C2", "property": "band gap and magnetic moments under pressure", "method": {"name": "r²SCAN+U (U = 1.7 eV on Mn), from cells of slightly less and more volume with the shape and atoms relaxed, at 0 K", "program": "dft", "known_error": "In our tests of r²SCAN on nine mostly stiff crystals without moments, the gap's dE/d ln V was on average 1.0 eV from the measured one and its dE/dP 7 meV per GPa, though a soft crystal's error per GPa can be many times that, and those tests say nothing of a magnet's slopes."}, "notes": ["The remaining notes are on the crystal's structure and ground state.", "In our tests on oxides, the gap in r²SCAN with a U missed measured ones by 0.5 eV on average, and was about as often too wide as too narrow.", "r²SCAN+U can choose the wrong magnetic order, or give one to a crystal that really has none."], "caution": "The crystal's structure or ground state is in some doubt; see the notes after the results.", "structure": {"cell": {"a": 6.794, "b": 8.246, "c": 4.703, "beta": 99.88}, "sites": [["Ca", "2a", 0, 0, 0], ["Mn", "2a", 0, 0.599, 0], ["Ge", "4c", 0.2238, 0.2663, 0.4265], ["O", "2b", 0, 0.1752, 0.5], ["O", "4c", 0.1113, 0.7757, 0.2464], ["O", "4c", 0.1796, 0.4443, 0.2268], ["O", "4c", 0.2081, 0.6077, 0.786]], "relaxed_in": "r²SCAN+U (U = 1.7 eV on Mn)", "starting_structure": "a calculated one from the Alexandria database"}, "values": {"gap_slope_with_pressure_meV_per_GPa": 56.2, "gap_slope_with_log_volume_eV": -6.74, "least_direct_gap_slope_with_log_volume_eV": -6.18, "log_moment_slope_with_log_volume": 0.47, "hydrostatic_bulk_modulus_GPa": 120}, "ground_state": {"method": "r²SCAN+U", "program": "dft", "energy_above_hull_meV_per_atom": 84, "band_gap_eV": 1.58, "magnetic_order": "ferromagnetic", "kind_of_order_is_decided_in_this_method": false}, "notes_on_the_results": {"notes": ["With 2% less and more volume (steps of 0.02 in ln V), and the shape and atoms relaxed, in the same magnetic order, the pressure changes by +2.42 and −2.37 GPa, which is a bulk modulus of 120 GPa. Each 1% of volume changes a by 0.23%, b by 0.63% and c by 0.20%, and the angles too.", "The r²SCAN+U gap changes by +134 meV when squeezed and by −136 meV when stretched, so dE/d ln V is −6.74 eV and dE/dP is 56.2 meV per GPa.", "The least direct gap changes by +121 meV when squeezed and by −126 meV when stretched, so its dE/d ln V is −6.18 eV and its dE/dP is 51.6 meV per GPa.", "The integral of the spin density's size, which is 0.32 μB per atom, changes by −0.84% when squeezed and by +1.06% when stretched, so d ln m/d ln V is 0.47. The net moment doesn't change.", "The remaining notes are on the crystal's structure and ground state.", "The magnetic order is undecided, since the lowest states are too close to rank with confidence."]}, "run_times": {"this_property": ["r²SCAN+U relaxation in a fixed cell, 7 runs (11 atoms, 324 k-points, spin-polarised): from 25 s to 50 s (both of those: 5 steps) on 16 vCPUs (AMD EPYC), summing to 4.3 min.", "r²SCAN+U single point with band energies, 3 runs (11 atoms, 324 k-points, spin-polarised): from 20 s (bands at 79 k-points) to 21 s (bands at 78 k-points) on 16 vCPUs (AMD EPYC), summing to 61 s.", "Together these used 86 vCPU-minutes."]}}